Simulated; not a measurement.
{"formula": "PuPO", "space_group": "Cmcm", "property": "orbital make-up of the electronic states", "method": {"name": "r²SCAN, with Löwdin's projections of the states", "program": "our DFT code", "known_error": "In our tests on 61 crystals, our DFT code and VASP agreed within 0.05 eV on a centre and 1 point on a share nine times in ten, but another choice of orbitals often changes a share by 10 to 60% of itself, and typically moves a centre by 0.1 eV, or by 0.3 for an early metal's d and 0.7 for a metal's p."}, "notes": ["Our DFT code projects the states on free atoms' orbitals, made orthogonal by Löwdin's method, and our own script averages over energy, so counts and shares are approximate.", "A shell's centre is the mean energy of the middle 80% of its filled states, over all its element's atoms, and its marks are the means around their 10% and 90% points. Its count includes its share of the bonds, so a formally empty shell has one too.", "What a shell has below the lowest energy that is counted, as in the 2s bands of N, O and F, is left out, so its count can be short.", "Energies are from the Fermi level, and states are counted down to −12 eV. A shell may have gaps between its marks, so its centre is a mean and needn't be a level. Weight in a distant band can pull a mark far out, and the centre too.", "In reality the 5f states of Pu are much changed by spin–orbit coupling and by correlation, which are left out, so their figures are only a rough guide.", "Densities of states are of both spins, and are converged to about 5%, except beside narrow peaks and in dips. Those at the Fermi level are averaged over about 0.1 eV, so beside a steep edge they take in its tail.", "The rest of the states lies in shells that aren't named, such as most elements' outer s, or in no orbital, as between the atoms. Most metals' empty p shells aren't projected on, so their neighbours' counts and shares take in part of that weight.", "The d shell of Pu is wide enough to take in part of the neighbours' states, so its weight in the filled states and at the Fermi level can be too high.", "The remaining notes are on the crystal's structure and ground state.", "A partly filled 5f shell has several states in r²SCAN, and a calculation can end in one that is up to 0.1 eV per atom above the lowest, with another gap and another ranking of the magnetic orders. In our tests, r²SCAN's volumes for metals with moments on plutonium ran from 6% too small to 10% too large.", "The ground state's moments on plutonium are the spins alone, without the orbital moments that spin–orbit coupling brings. The real moments on plutonium, and their order, may be quite different, and in many such metals they vanish.", "DFT can miss strong correlation in the 5f bands of plutonium, so the real states at the Fermi level may be quite different.", "Without a U, r²SCAN can turn an insulating oxide or halide with moments into a metal.", "r²SCAN can give a metal moments that are too large, or that the real one lacks, and can choose the wrong order."], "caution": "The crystal's structure or ground state is in some doubt; see the notes after the results.", "structure": {"cell": {"a": 3.912, "b": 12.844, "c": 3.946}, "sites": [["Pu", "4c", 0, 0.1527, 0.25], ["P", "4c", 0, 0.4595, 0.25], ["O", "4c", 0, 0.7472, 0.25]], "relaxed_in": "r²SCAN", "starting_structure": "a calculated one from the Open Quantum Materials Database"}, "values": {"filled_shells": {"Pu 6d": {"electrons_per_atom": 1.5, "centre_eV": -4.62, "lower_mark_eV": -7.3, "upper_mark_eV": -1.5}, "Pu 5f": {"electrons_per_atom": 5.2, "centre_eV": -1.36, "lower_mark_eV": -3.4, "upper_mark_eV": -0.3}, "P 3p": {"electrons_per_atom": 3.3, "centre_eV": -3.81, "lower_mark_eV": -7.3, "upper_mark_eV": -1.2}, "O 2p": {"electrons_per_atom": 4.7, "centre_eV": -4.78, "lower_mark_eV": -5.9, "upper_mark_eV": -3.2}}, "states_at_the_fermi_level_per_eV_per_atom": 0.74, "mean_states_per_eV_per_atom_in_ranges_from_the_fermi_level": {"−1.5 to 0 eV": 0.93, "−0.3 to 0 eV": 0.77, "0 to 0.3 eV": 0.69, "0 to 1.5 eV": 0.63}, "shares_at_the_fermi_level_percent": {"Pu 5f": 80, "P 3p": 10, "Pu 6d": 4, "O 2p": 2, "the rest": 5}, "states_at_the_fermi_level_per_eV_per_atom_of_its_element": {"Pu 6d": 0.086, "Pu 5f": 1.77, "P 3p": 0.22, "O 2p": 0.041}}, "ground_state": {"method": "r²SCAN", "program": "our DFT code", "energy_above_hull_meV_per_atom": 0, "magnetic_order": "ferromagnetic", "kind_of_order_is_decided_in_this_method": false}, "notes_on_the_results": {"notes": ["Within 1.5 eV of the Fermi level the density of states, per eV and atom and averaged over about 0.1 eV, is highest (1.92) at −1.20 eV. It stays above half of that from −1.83 to −0.88 eV, which reaches beyond those 1.5 eV. Within 1.5 eV of the Fermi level it is lowest (0.26) at −0.50 eV.", "The remaining notes are on the crystal's structure and ground state.", "A distortion to a lower symmetry strains the crystal by up to 1.3% and shifts atoms by up to 0.02 Å, which is averaged out in the structure that is given."]}, "run_times": {"this_property": ["Our DFT code, r²SCAN single point with density of states, 2 runs (12 atoms, 2,916-point k-mesh for the density of states, spin-polarised): 2.5 min (500 k-points) and 3.3 min (1,372 k-points) on 16 vCPUs (AMD EPYC)."]}}